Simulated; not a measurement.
{"fragment": "Rh(PF3)2", "formula": "RhP2F6", "face": "RhAl(110)", "about": "Part of a network of reactions for the thermal atomic layer deposition of RhAl on itself. The slab was cut from the crystal at rev-vdW-DF2's lattice (a = 2.990 Å), and is 6.4 Å thick, with its lowest 50% of atoms held and Al and Rh outermost. In rev-vdW-DF2 it had the lowest surface energy of 8 endings of 5 low-index faces that aren't polar, each in its smallest cell, at chemical potentials midway between those of the film's equilibria with its two neighbouring solids. In rev-vdW-DF2's tests of this slab with Cl, CO and an adatom, a finer k-mesh than the energies' moved an energy of adsorption by up to 0.04 eV (2.3%), a wider cell (where the site was the same) by 0.009 eV (0.5%), and more held layers by 0.06 eV (3.7%), where the percentages are of those energies' mean size.", "method": "Plane-wave PAW DFT. rev-vdW-DF2 made the structures and vibrations, from starts that learned potentials proposed, and r²SCAN+rVV10, optB88-vdW and RPBE are single points on those structures. optB88-vdW is close kin to rev-vdW-DF2, so their agreement shows little, and RPBE has no dispersion, so it binds large fragments too weakly. A star marks what is adsorbed. Each fragment is alone in its cell on a clean face, where a film that grows is crowded and rough. Energies are electronic, with no zero-point energy unless they say so. The slab is Al32Rh32, with its lowest 32 atoms held, in a cell of 1.01 nm² by 25 Å, with a dipole correction. Its k-mesh is 2×2 shifted for structures and 3×3 for energies, which are extrapolated from a Gaussian smearing of 0.2 eV. Each energy had a search for lower electronic states. rev-vdW-DF2's also tested for a magnet, and the other methods have spin only where it found one. Free molecules and solids were relaxed in rev-vdW-DF2 too, in cells and meshes of their own, and each method has one cutoff for them and the slab. Atoms count as bonded within 1.22 times the sum of their covalent radii plus 0.1 Å, and hollows of different stacking aren't told apart. Wavenumbers are with the slab held still, so by the reduced mass the stretch of a bond to one of its atoms is too low, by up to about half where that atom is much the lighter.", "search": "The learned potential PET-MAD relaxed 112 starts, which were made by docking it at random sites. It then tried 96 changes to the lowest. Another learned potential relaxed 144 more starts. DFT relaxed 5 of the proposed structures.", "known_errors": ["Against 9 binding energies of H, O and small molecules on Ru, Rh and Ir, derived from measurements, the mean absolute error was 0.33 eV (29% of the mean size) in rev-vdW-DF2, 0.49 (43%) in r²SCAN+rVV10, 0.33 (29%) in optB88-vdW and 0.29 (25%) in RPBE. In rev-vdW-DF2, all of them were too strong. RPBE's error is mostly that of NH₃ and two alkanes, which it binds too weakly or not at all. In rev-vdW-DF2, 7 differences between them of over 0.2 eV (0.61 on average) were 25% off, and 100% had the right sign. So rev-vdW-DF2 missed our pass mark (0.2 eV and 25%, with differences under 50% off and 85% right in sign). Trends between faces are barely tested. No measured case had a halogen, a precursor or a large ligand, or was on Mo or a compound.", "In all 26 whole reactions that were checked against tabulated enthalpies (of metal halides, carbonyls and RuO₄), all four methods put the way from the gaseous precursor to the film too far uphill, by a mean 1.6 to 1.9 eV a molecule (47% to 57% of the mean size). Their spread doesn't show this error, and how it's shared among the steps is unknown.", "A random 75 early fragments were searched again, about three times as hard and from another seed. In rev-vdW-DF2 that found a state over 0.1 eV lower (3% of a mean formation energy) in 6 of them, by at most 0.8 eV. The larger ones among them had had about 50 to 65 starts on PET-MAD, where later ones have 112."], "first_starts_that_became_something_else_on_PET-MAD": {"Rh(PF2)(PF3)* + F*": 37, "Rh(PF)(PF3)* + 2 F*": 7, "Rh(PF2)(PF)* + 3 F*": 4, "Rh(PF2)2* + 2 F*": 3, "others": 6}, "formation_energy_eV": {"reaction": "Rh(solid) + 6 HF(g) + 2 PH3(g) → Rh(PF3)2* + 6 H2(g)", "rev-vdW-DF2": -5.35, "r²SCAN+rVV10": -5.98, "optB88-vdW": -5.71, "RPBE": -3.72, "range": "2.26 eV, 44% of their mean size (0.63 eV without RPBE)", "signs": "agree"}, "in_rev-vdW-DF2": {"bonded": "Rh to 2 Al and 2 Rh", "bonds_to_the_slab_Å": {"Rh1–Al(s)": [2.42, 2.42], "Rh1–Rh(s)": [2.83, 2.83]}, "own_bonds_Å": {"Rh1–P3": 2.2, "F2–P3": 1.59, "P3–F4": 1.59, "P3–F5": 1.58, "Rh1–P7": 2.2, "F6–P7": 1.59, "P7–F8": 1.58, "P7–F9": 1.59}, "bader_charge_e": -0.95, "bader_charges_e": {"Rh1": -0.88, "F2": -0.81, "P3": 2.38, "F4": -0.81, "F5": -0.79, "F6": -0.81, "P7": 2.38, "F8": -0.79, "F9": -0.81}, "work_function_eV": {"clean": 5.05, "with_it": 5.51}, "d_band_centre_of_the_bonded_atoms_when_clean_eV": -1.61, "largest_move_of_a_slab_atom_Å": 0.14, "wavenumbers_cm-1": "23 28 35 36 37 69 76 116 120 163 171 194 210 265 278 327 340 355 355 478 493 776 791 796 798 802 842", "poses_and_their_eV_above_it_on_the_structures_mesh": [["Rh to 2 Al and 2 Rh", 0.0], ["Rh to 2 Al and 2 Rh; P to 1 Rh", 0.25]], "structure_Å": "Rh1 0.00 0.00 1.74; F2 -1.62 2.59 3.06; P3 -1.45 1.01 3.05; F4 -2.99 0.62 3.06; F5 -1.22 0.85 4.61; F6 2.98 -0.66 3.06; P7 1.44 -1.03 3.05; F8 1.20 -0.87 4.61; F9 1.58 -2.61 3.06; Al(s) -0.94 -1.32 -0.05; Al(s) 0.94 1.33 -0.05; Rh(s) -1.73 1.23 -0.14; Rh(s) 1.73 -1.22 -0.14"}, "run_times": ["a search for a fragment's poses with the learned potential PET-MAD (73 atoms): 731 s on 16 vCPUs (Intel Xeon).", "relaxations with a learned potential, and not DFT (73 atoms): 24 s on one shared H100.", "rev-vdW-DF2 relaxation of a slab, 6 runs (64 to 73 atoms): 21 to 300 s each on 16 vCPUs (AMD EPYC, Intel Xeon).", "rev-vdW-DF2 single point on a slab, with a search for lower electronic states, 3 runs (64 to 73 atoms): 12 to 181 s each on 16 vCPUs (AMD EPYC).", "r²SCAN+rVV10 single point on a slab, with a search for lower electronic states, 2 runs (64 to 73 atoms): 72 to 312 s each on 16 vCPUs (AMD EPYC, Intel Xeon).", "optB88-vdW single point on a slab, with a search for lower electronic states, 2 runs (64 to 73 atoms): 21 to 30 s each on 16 vCPUs (AMD EPYC).", "RPBE single point on a slab, with a search for lower electronic states, 2 runs (64 to 73 atoms): 18 to 46 s each on 16 vCPUs (AMD EPYC, Intel Xeon).", "rev-vdW-DF2 force constants of an adsorbate by finite differences in the DFT code, 2 runs (73 atoms): 260 to 277 s each on 16 vCPUs (AMD EPYC)."]}